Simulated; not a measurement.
{"film": "amorphous In–Ga–Zn oxide (In:Ga:Zn = 1:4:1)", "defect": "one N in place of an O", "series": "N atoms in place of O in amorphous In–Ga–Zn oxide (In:Ga:Zn = 1:4:1), from site to site", "method": "Plane-wave PAW DFT in our DFT code, at the one k-point (¼, ¼, ¼) and at the film's own fixed lattice. r²SCAN found the structures, with the middle of a smooth cutoff at 330 eV in the searches and then at 540 eV. HSE06, DD-PBE0 and HISS are single points at those structures, at 510 eV. DD-PBE0 has 1/ε∞ = 0.294 of exact exchange, by the film's calculated ε∞, and HISS is a double range-separated hybrid. An even number of electrons was relaxed without spin, and then tested for a lower magnetic state in r²SCAN, but not in the hybrids. \"HSE06, relaxed\" is no single point, but has each structure converged again in HSE06. At each charge DFT relaxed starting structures about the site. Where a first round of those gave a form of the wanted sort, with an even number of electrons, a learned potential proposed more. The lowest form of that sort was taken, which needn't be the lowest in the cell. Where hops were searched, it then settled, step by step, into any lower minimum that it reaches with its charge kept, either over less than 0.2 eV or, if that minimum is no hop away, by a way no higher than its lowest hop. The film wasn't annealed about it. At −1 it's the ion N³⁻ at the chosen O's site, or within 2.5 Å of it. At 0 that N has one hole, and at +1 it's bonded to a neighbouring O, wherever the two then lie. A lone N with two holes, or one that is bonded to several O, wasn't searched. A single hole counts as trapped if two atoms have at least 0.45 of its spin in r²SCAN, by Hirshfeld's moments. r²SCAN tends to spread a hole, and to distort the film too little about it. It may find none where a hybrid would, and the hybrids' single points may bind one too weakly. That, or a missed form, would make the correlation energy U too low. A formation energy has the Fermi level at the same method's conduction edge, counts N from ½N₂ and O from ½O₂ at rest, and has Kumagai and Oba's correction for a charge's images. A level (q/q′) is the Fermi level at which those charges' lowest forms tie. Unless they say otherwise, levels are counted from the same method's conduction edge in the perfect cell, with its atoms at rest, so a positive one is in the band. The valence edge is that cell's highest filled level, and a level under it means that the holes would rather be in the band. Two charges' forms may lie at different places, and what is calculated from both then includes the energy of that move. The edges are from a 2×2×2 mesh through Γ. Electrons that spread over more than a quarter of the atoms are the band's, and give no value. Atoms' charges and spins, lengths and harmonic wavenumbers are r²SCAN's, the last with all but the defect's own atoms held. A free energy adds the ideal gases, those atoms' modes and an O₂'s spin states, less the chosen O's three modes for each O of the film that those atoms include or replace, and no other change in the film's vibrations or edges. To see whether the glass itself had relaxed, each of r²SCAN's forms was undone and relaxed, which can miss a gain. A form one hop away wasn't, and may include one. It's the end of a hop that was recorded, and others may end lower. In, Ga and Zn count as bonded to O, F or N within 2.65, 2.35 and 2.5 Å, and to Cl within 0.35 more. Two anions are bonded within 2.1 Å, or 2.3 with Cl. A metal's count of O leaves out an added O₂. Its bond to O is broken or made if it passes that length by 0.15 Å on both sides. Coordinates are in Å from the middle of the defect's anions, or from the O that has most of a lone hole, as are a form's distances to the chosen site and to other forms. The film's change leaves out any atom that is added or taken out, with its bonds.", "film's_making": "The film is modelled by 8 cubic, periodic and stoichiometric cells of 174 atoms, with no surface and no hydrogen of their own. A learned potential cooled each from a melt, at 10 K/ps from 1,900 to 700 K, at no pressure. r²SCAN relaxed the cells to zero pressure, though a cube keeps a shear stress of about 1 GPa, and aged them: it put a vacancy (neutral, and +2) or a proton at each O, or a hydride beside each metal atom, relaxed, undid that and relaxed again, and kept any form that was over 0.04 eV lower with no O–O or metal–metal bond. A wider search can still find lower ones. A sputtered or ALD film isn't made so, and its structure may differ.", "known_errors": "At 30 sites of ten such defects in three compositions, r²SCAN's search was repeated with up to twice the starts and other random shakes. Of their 55 forms, 51 kept their energy within 0.05 eV. The other four differed by 0.3 to 0.5 eV (20 to 35% of r²SCAN's mean gap), two each way, so a search can miss a lower form. In cells four times as large, relaxed again in r²SCAN at the lower cutoff and with no new search, 55 formation energies moved by 0.13 eV, and 39 levels by 0.12 (root mean squares; both about 9% of that gap). Those of charged added O, of two holes and of two trapped electrons moved by up to 0.5. At the same structures, 16 r²SCAN levels differed in VASP by 0.04 eV, and 47 formation energies by 0.08 (root mean squares; 3 and 6% of that gap). From each method's conduction edge, 27 two-electron levels of added O, and of N, F or Cl in an O's place, lay on average 0.60 eV higher in r²SCAN than in the RPA with G₀W₀'s edge, and 0.42 higher in HSE06 (20 and 14% of G₀W₀'s gap). DD-PBE0's and HISS's differed from the RPA's by 2 and 4% of it (root mean squares).", "lab_check": "No energy or level of this defect in an amorphous film was compared with a measurement, so those and their trends with composition are unchecked. In crystals, the enthalpies of making Zn₃N₂, GaN and InN from their metals' oxides and N₂, with O₂ given off, were compared with measured ones, at 298 K and with r²SCAN's harmonic modes. HSE06's were 8% too low (0.39 eV for each N; a root mean square), which misses our bar of 0.2 eV, DD-PBE0's 8%, r²SCAN's 6% and HISS's 3%. HSE06's changes between metals were off by 22% of the measured changes, within our bar of 50%. In crystalline ZnO, the (0/−1) level's depth under the conduction edge was compared with a measured optical threshold. HSE06's was 45% too shallow (0.95 eV), which misses our bar of 0.3 eV, r²SCAN's 72%, DD-PBE0's 30% and HISS's 27%, though a threshold can overstate a level's depth. There HSE06 puts most of the neutral form's hole on N, as is observed. The level's change between oxides is unchecked. HSE06's gap of amorphous InGaZnO₄ is 21% under measured ones, and DD-PBE0's and HISS's are 8 to 9% over.", "cell": {"atoms": "In12 Ga48 Zn12 O102", "side_Å": 12.91, "film's_density_g/cm³": 5.53}, "site": "cell 1, site 158 (InGa2), an O that was chosen at random, apart from its cell's others", "that_O_in_the_perfect_film": {"its_metals_(and_how_many_O_each_has)": "Ga at 1.83 Å (4 O), Ga at 1.87 Å (5 O), In at 2.25 Å (6 O)", "Bader_charge_e": -1.32, "electron's_potential_energy_over_the_mean_at_O_eV": 0.14, "atoms_within_3.5_Å_of_it_xyz": "O 0.00 0.00 0.00; Ga 1.74 0.35 -0.46; Ga -1.64 -0.34 -0.84; In -0.55 -0.13 2.18; O -2.13 -1.07 1.12; O 1.81 0.33 -2.31; O -0.59 2.90 0.33; O 0.97 1.30 2.50; O 2.86 -0.24 0.88; O 2.22 2.09 0.00; Ga 0.97 2.68 1.26; O -2.97 0.96 -0.28; O -1.82 0.55 -2.57; O -2.05 -2.08 -1.39; O 0.74 -1.68 2.68; O 0.78 -2.72 -1.77; Ga -2.28 2.37 0.75; O -2.09 1.40 2.36"}, "cell's_gap_eV": {"r²SCAN": 2.08, "HSE06": 3.2, "DD-PBE0": 4.34, "HISS": 4.18, "HSE06, relaxed": 3.25}, "calculated_static_permittivity_in_the_correction": 11.9, "charges": [{"charge": "+1", "starting_structures": "33", "it_is": "N bonded to an O", "bonds": ["O–N at 1.512 Å"], "its_anions": [{"atom": "O", "its_metals_(and_how_many_O_each_has)": "Ga at 1.89 Å (4 O), In at 2.05 Å (6 O)", "Bader_charge_e": -0.95}, {"atom": "N", "its_metals_(and_how_many_O_each_has)": "Ga at 1.92 Å (4 O), Ga at 1.92 Å (3 O)", "Bader_charge_e": -0.89}], "from_the_chosen_site_Å": 0.67, "film's_change": {"furthest_move": "O by 1.64 Å", "move_over_0.5_Å": "4 O, 1 Zn and 2 Ga", "bonds_broken": "3 In–O, 2 Ga–O and 2 Zn–O", "bonds_made": "1 Ga–O and 2 Zn–O"}, "atoms_within_3.5_Å_xyz": "O 0.01 0.46 0.60; N -0.01 -0.46 -0.60; Ga 1.81 -0.19 -1.15; Ga -1.77 -0.48 -1.36; Ga 0.60 2.22 0.27; In -1.07 -0.55 2.01; O 2.63 -0.39 0.57; O 1.99 1.70 -0.82; O -2.46 -1.41 0.70; O -1.02 2.73 -0.36; O 0.39 -2.01 2.28; Ga 2.03 -1.88 1.43; O -2.42 1.17 1.90; O -3.21 0.66 -0.73; Ga -2.62 2.12 0.27; O 1.49 0.13 -3.03", "its_own_atoms'_wavenumbers_cm⁻¹": [801, 745, 672, 353, 271, 258], "highest_filled_Kohn–Sham_level,_where_it's_over_the_valence_edge_and_lies_at_the_defect,_from_the_conduction_edge_eV": {"r²SCAN": -0.85, "HSE06": -1.86, "DD-PBE0": -2.98, "HISS": -2.8, "HSE06, relaxed": -1.86}, "formation_energy_eV": {"r²SCAN": 6.04, "HSE06": 6.21, "DD-PBE0": 6.78, "HISS": 6.95, "HSE06, relaxed": 6.23}, "of_which_the_images'_correction_in_r²SCAN_eV": 0.1, "to_add_for_a_free_energy_eV": {"against": "1 bar of N₂ and 0.2 bar of O₂"}}, {"charge": "0", "starting_structures": "7, of which 1 shared their charge with a band, or had no bond to hold it", "its_anions": [{"atom": "N", "its_metals_(and_how_many_O_each_has)": "Ga at 1.90 Å (3 O), Ga at 1.92 Å (4 O), In at 2.27 Å (5 O)", "Bader_charge_e": -1.16, "spin": 0.8}], "atoms_with_at_least_0.1_of_the_hole's_spin": [{"atom": "N", "its_metals_(and_how_many_O_each_has)": "Ga at 1.90 Å (3 O), Ga at 1.92 Å (4 O), In at 2.27 Å (5 O)", "Bader_charge_e": -1.16, "spin": 0.8, "is_the_defect's_own_atom": true}], "from_the_chosen_site_Å": 0.03, "film's_change": {"furthest_move": "O by 0.10 Å"}, "atoms_within_3.5_Å_xyz": "N 0.00 0.00 0.00; Ga 1.82 0.31 -0.45; Ga -1.68 -0.35 -0.86; In -0.56 -0.14 2.20; O -2.15 -1.11 1.17; O -0.57 2.82 0.34; O 1.90 0.33 -2.31; O 0.99 1.28 2.55; O 2.25 2.07 0.02; O 2.92 -0.26 0.91; Ga 1.00 2.64 1.29; O -2.99 0.94 -0.24; O -1.91 0.52 -2.58; O -2.09 -2.10 -1.37; O 0.74 -1.69 2.70; O 0.76 -2.71 -1.72; Ga -2.29 2.34 0.78; O -2.09 1.39 2.40", "formation_energy_eV": {"r²SCAN": 4.52, "HSE06": 4.59, "DD-PBE0": 4.6, "HISS": 4.67, "HSE06, relaxed": 4.58}}, {"charge": "−1", "starting_structures": "24", "it_is": "a nitride ion", "its_anions": [{"atom": "N", "its_metals_(and_how_many_O_each_has)": "Ga at 1.82 Å (3 O), Ga at 1.83 Å (3 O), In at 2.12 Å (5 O)", "Bader_charge_e": -1.62}], "from_the_chosen_site_Å": 0.03, "film's_change": {"furthest_move": "Zn by 0.93 Å", "move_over_0.5_Å": "1 Zn and 1 O", "bonds_broken": "1 In–O, 1 Ga–O and 1 Zn–O", "bonds_made": "1 Zn–O"}, "atoms_within_3.5_Å_xyz": "N 0.00 0.00 0.00; Ga 1.73 0.34 -0.43; Ga -1.49 -0.26 -1.03; In -0.52 -0.22 2.04; O -2.23 -1.28 1.38; O 1.91 0.35 -2.31; O 0.98 1.28 2.55; O -0.59 2.96 0.36; Ga 0.95 2.60 1.26; O -2.92 0.88 -0.29; O 2.93 -0.24 0.88; O 2.29 2.11 0.04; O -2.04 -2.01 -1.48; O 0.82 -1.66 2.72; O -1.86 0.61 -2.67; Ga -2.25 2.32 0.73; O -2.10 1.31 2.33; O 0.80 -2.78 -1.82", "its_own_atoms'_wavenumbers_cm⁻¹": [852, 630, 231], "highest_filled_Kohn–Sham_level,_where_it's_over_the_valence_edge_and_lies_at_the_defect,_from_the_conduction_edge_eV": {"r²SCAN": -0.71, "HSE06": -1.62, "DD-PBE0": -2.71, "HISS": -2.45, "HSE06, relaxed": -1.72}, "formation_energy_eV": {"r²SCAN": 4.04, "HSE06": 3.76, "DD-PBE0": 3.32, "HISS": 3.53, "HSE06, relaxed": 3.71}, "of_which_the_images'_correction_in_r²SCAN_eV": 0.09, "to_add_for_a_free_energy_eV": {"against": "1 bar of N₂ and 0.2 bar of O₂"}}], "between_the_charges'_forms_in_r²SCAN_Å": {"+1 and 0": 0.7, "+1 and −1": 0.7, "0 and −1": 0.0}, "levels_from_the_conduction_edge_eV": {"(+1/−1)": {"r²SCAN": -1.0, "HSE06": -1.23, "DD-PBE0": -1.73, "HISS": -1.71, "HSE06, relaxed": -1.26}, "(+1/0)": {"r²SCAN": -1.52, "HSE06": -1.62, "DD-PBE0": -2.18, "HISS": -2.28, "HSE06, relaxed": -1.65}, "(0/−1)": {"r²SCAN": -0.48, "HSE06": -0.83, "DD-PBE0": -1.28, "HISS": -1.14, "HSE06, relaxed": -0.88}}, "those_levels_over_the_valence_edge_eV": {"(+1/−1)": {"r²SCAN": 1.08, "HSE06": 1.97, "DD-PBE0": 2.61, "HISS": 2.47, "HSE06, relaxed": 1.99}, "(+1/0)": {"r²SCAN": 0.56, "HSE06": 1.58, "DD-PBE0": 2.16, "HISS": 1.91, "HSE06, relaxed": 1.6}, "(0/−1)": {"r²SCAN": 1.6, "HSE06": 2.37, "DD-PBE0": 3.07, "HISS": 3.04, "HSE06, relaxed": 2.37}}, "correlation_energy_U,_the_second_electron's_level_less_the_first's_eV": {"r²SCAN": 1.04, "HSE06": 0.79, "DD-PBE0": 0.91, "HISS": 1.13, "HSE06, relaxed": 0.77}, "stablest_of_these_charges_at_the_conduction_edge,_before_any_hop": {"r²SCAN": "−1", "HSE06": "−1", "DD-PBE0": "−1", "HISS": "−1", "HSE06, relaxed": "−1"}, "those_methods_agree_on_it": true, "formation_energy_of_this_site's_bare_vacancy,_before_any_settling_elsewhere,_by_charge_eV": {"+2": {"r²SCAN": 4.5, "HSE06": 4.86, "DD-PBE0": 5.92, "HISS": 6.1, "HSE06, relaxed": 4.94}, "0": {"r²SCAN": 4.15, "HSE06": 4.01, "DD-PBE0": 4.12, "HISS": 4.49, "HSE06, relaxed": 4.01}}, "energy_of_filling_it_from_½N₂,_with_electrons_at_the_conduction_edge_eV": {"from charge 0 to −1": {"r²SCAN": -0.11, "HSE06": -0.26, "DD-PBE0": -0.81, "HISS": -0.96, "HSE06, relaxed": -0.31}, "from charge +2 to −1": {"r²SCAN": -0.47, "HSE06": -1.11, "DD-PBE0": -2.61, "HISS": -2.57, "HSE06, relaxed": -1.23}}, "note_on_the_runs": "A run of rough relaxations has up to four, with the time of all and the steps of the longest.", "run_times": ["rough r²SCAN relaxations of a search, in our DFT code, 32 runs (174 atoms): 87 to 1,477 s each on 4 vCPUs (AMD EPYC, Intel Xeon).", "relaxations with a learned potential, and not DFT, 2 runs (174 atoms): 6 to 7 s each on one shared H100.", "r²SCAN relaxation and single point, in our DFT code, 3 runs (174 atoms): 252 to 277 s each on 8 vCPUs (AMD EPYC).", "single points in HSE06, DD-PBE0, HISS, with the search for lower states, in our DFT code, 3 runs (174 atoms): 43 to 97 s each on one H100.", "HSE06 relaxation and single point, in our DFT code, 3 runs (174 atoms): 24 to 57 s each on one H100.", "r²SCAN force constants by finite differences, in our DFT code, 3 runs (174 atoms): 269 to 675 s each on 8 vCPUs (AMD EPYC, Intel Xeon).", "the molecule N₂ in each method, with its modes, in our DFT code (2 atoms): 301 s on 8 vCPUs (Intel Xeon).", "the molecule O₂ in each method, in our DFT code (2 atoms): 68 s on one H200.", "rough r²SCAN relaxations of a search, in our DFT code (174 atoms): 8 s on one H200.", "r²SCAN relaxation and single point, in our DFT code (174 atoms): 13 s on one H100.", "single points in HSE06, DD-PBE0, HISS, with the search for lower states, in our DFT code (174 atoms): 50 s on one H200.", "HSE06 relaxation and single point, in our DFT code (174 atoms): 20 s on one H200.", "single points in r²SCAN, HSE06, DD-PBE0, HISS, with the search for lower states, in our DFT code (174 atoms): 117 s on one H200.", "single points in HSE06, with the search for lower states, in our DFT code (174 atoms): 35 s on one H200."]}